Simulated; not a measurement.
{"formula": "MgCdSe2", "space_group": "P-4m2", "property": "point defect", "of": {"defect": "Li on Cd's site"}, "method": {"name": "HSE06 supercell at one k-point, with the atoms held where r²SCAN+rVV10 left them after a search in PBEsol, and corrected for its size", "program": "VASP 6.6.1, with our DFT code for the band gap and the permittivities, and pydefect 0.10.1 for the correction", "known_error": "Only two deep acceptors' levels were checked, which were 0.06 and 0.13 eV deeper than measured; it binds localised holes less deeply than our study in r²SCAN, by up to 2 eV in the widest gaps."}, "notes": ["Charges from +1 to −1 were calculated, in a supercell of 48 atoms whose images lie 11.3 Å apart. There, at one k-point, VASP relaxed eight defect structures with PBEsol, and then, with r²SCAN+rVV10, the best at each charge that the defect held. A relaxation stops, often at its first step in the second functional, once it is predicted to gain under 4 meV more in the first or 8 meV in the second, and that gain is counted. One that runs out of steps may have up to 50 meV left. The size correction (after Kumagai and Oba) uses a static permittivity of 7.9 to 8.1 by axis.", "This Li has no valence electron left to give once the defect's charge is −1, so at +1 the further holes are on the host's atoms, some of which may have formed a new bond. Only the nearest neighbours are listed, so longer bonds may be left out.", "The remaining notes are on the crystal's structure and ground state.", "The gap in r²SCAN+rVV10 is typically 20 to 30% too narrow, by our tests."], "caution": "Some of these results are doubtful; see the notes after them.", "structure": {"cell": {"a": 4.259, "c": 5.991}, "sites": [["Mg", "1a", 0, 0, 0], ["Cd", "1c", 0.5, 0.5, 0.5], ["Se", "2g", 0, 0.5, 0.2388]], "relaxed_in": "r²SCAN+rVV10", "starting_structure": "a calculated one, made by putting other elements into a structure from the Materials Project or the Crystallography Open Database and relaxing it with the learned potential PET-OMat"}, "values": {"host_band_gap_eV": 2.49, "stable_charges": null, "transition_levels": [{"charges": "+1/-1", "above_valence_band_eV": null, "below_conduction_band_eV": null}]}, "ground_state": {"method": "r²SCAN+rVV10", "program": "our DFT code", "energy_above_hull_meV_per_atom": 14, "magnetic_order": "none"}, "notes_on_the_results": {"notes": ["VASP then ran HSE06 on three of the defect's structures and on the perfect cell, with the atoms held. Those are the states that were stable in r²SCAN or might become so, and the hybrid hasn't tested any other charge. The valence-band top is the perfect cell's highest level, moved by r²SCAN's step from its k-point to the true top, and the gap of 2.5 eV is HSE06's by our DFT code.", "As the Fermi level rises through the gap, the defect's charge seems to go from +1 to −1. (+1/−1) isn't settled: at a charge of 0, the study in r²SCAN traps its hole, and the hybrid binds it less than that study does, and by under 0.6 eV if at all, on a structure from that study. Whatever that state's energy, the charges +1 and −1 cross 0.46 eV above the valence-band top and 2.03 eV below the conduction-band bottom, so the acceptor level is at least that deep. The charge of +1 may not be stable at all, since the state at a charge of 0 may lie lower.", "Counting from the valence-band top, the study from r²SCAN+rVV10's energies, in the same gap, has (0/−1) at 0.61 eV.", "At a charge of −1, it has 4 Se at 2.55 Å, where Cd had 4 Se at 2.64 Å. At a charge of +1, it has 4 Se at 2.43 to 2.58 Å, where Cd had 4 Se at 2.64 Å, and lies 0.5 Å off the site, and 2 Se atoms have moved 0.9 Å off their sites.", "The study in r²SCAN traps a hole 0.61 eV from the valence-band top, at a charge of 0. Methods can differ by half an eV or more on such a carrier, even on one structure.", "These further numbers aren't settled. A state at a charge of 0 isn't counted, since a carrier is bound less than in the study in r²SCAN. If it is counted, then by HSE06's own states, at +1, 0 and −1, the metastable (0/−1) lies 0.20 eV above the valence-band top.", "No starting structure put a second hole into the first one's distortion, so a state with two may lie lower than any here, which would deepen its level or add one.", "HSE06 often makes so wide a gap too narrow, by a few tenths of an eV or, in the widest, by over 2 eV, so levels may lie further from one edge or both than is given, and one just inside the true gap may be missed."]}, "run_times": {"this_property": ["Our DFT code, r²SCAN single point, 2 runs (4 atoms): 3 s (96 k-points) and 7 s (360 k-points) on 4 vCPUs (Intel Xeon).", "Our DFT code, r²SCAN single point with band energies, 3 runs (4 atoms): from 4 s (96 k-points, bands at 3 k-points) to 7 s (96 k-points, bands at 78 k-points) on 4 vCPUs (Intel Xeon), summing to 16 s.", "Our DFT code, HSE06 single point (4 atoms, 108 k-points): 14 s on 16 vCPUs (Intel Xeon).", "Our DFT code, r²SCAN DFPT Γ-point phonons, permittivity and Born charges with their ground state (4 atoms, 150 k-points, 600-point k-mesh for the field's response in a reduced basis): 3.1 min on 4 vCPUs (Intel Xeon).", "pydefect, finite-size charge corrections, 13 runs: 2 to 3 s each on 4 vCPUs, summing to 27 s.", "Its runs, timed or not, include those on the perfect crystal, and the semilocal search for the defect's structures."]}}